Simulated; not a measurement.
{"formula": "SrCaNi(PO4)2", "space_group": "P-1", "property": "band gap and magnetic moments under pressure", "method": {"name": "r²SCAN+U (U = 2.4 eV on Ni), from cells of slightly less and more volume with the shape and atoms relaxed, at 0 K", "program": "dft", "known_error": "In our tests of r²SCAN on nine mostly stiff crystals without moments, the gap's dE/d ln V was on average 1.0 eV from the measured one and its dE/dP 7 meV per GPa, though a soft crystal's error per GPa can be many times that, and those tests say nothing of a magnet's slopes."}, "notes": ["The remaining notes are on the crystal's structure and ground state.", "In our tests on oxides of divalent Mn or Ni, the gap in r²SCAN with a U was mostly too narrow, by up to 1.8 eV.", "r²SCAN+U can choose the wrong magnetic order, or give one to a crystal that really has none."], "values": {"gap_slope_with_pressure_meV_per_GPa": 12.3, "gap_slope_with_log_volume_eV": -1.04, "least_direct_gap_slope_with_log_volume_eV": -1.03, "log_moment_slope_with_log_volume": -0.01, "hydrostatic_bulk_modulus_GPa": 84.5}, "structure": {"cell": {"a": 5.627, "b": 6.855, "c": 9.312, "alpha": 109.12, "beta": 101.34, "gamma": 98.41}, "sites": [["Sr", "2i", 0.23, 0.1931, 0.4343], ["Ca", "2i", 0.5139, 0.4238, 0.164], ["Ni", "2i", 0.1425, 0.852, 0.0585], ["P", "2i", 0.1134, 0.5827, 0.2746], ["P", "2i", 0.3434, 0.0339, 0.7998], ["O", "2i", 0.0838, 0.4095, 0.1109], ["O", "2i", 0.1094, 0.4578, 0.6596], ["O", "2i", 0.1335, 0.9666, 0.8737], ["O", "2i", 0.1452, 0.7997, 0.2578], ["O", "2i", 0.2353, 0.0048, 0.6301], ["O", "2i", 0.3541, 0.5664, 0.3797], ["O", "2i", 0.4557, 0.0999, 0.1906], ["O", "2i", 0.4887, 0.2646, 0.905]], "relaxed_in": "r²SCAN+U (U = 2.4 eV on Ni)", "starting_structure": "a calculated one from the Materials Project"}, "ground_state": {"method": "r²SCAN+U", "program": "dft", "energy_above_hull_meV_per_atom": 22, "band_gap_eV": 3.71, "magnetic_order": "antiferromagnetic"}, "notes_on_the_results": {"notes": ["With 2% less and more volume (steps of 0.02 in ln V), and the shape and atoms relaxed, in the same magnetic order, the pressure changes by +1.76 and −1.62 GPa, which is a bulk modulus of 84.5 GPa. Each 1% of volume changes a by 0.36%, b by 0.34% and c by 0.37%, and the angles too.", "The r²SCAN+U gap changes by +20 meV when squeezed and by −21 meV when stretched, so dE/d ln V is −1.04 eV and dE/dP is 12.3 meV per GPa.", "The gap stays direct, so the least direct gap has nearly the same slope.", "The integral of the spin density's size, which is 0.16 μB per atom, changes by +0.02% when squeezed and by −0.02% when stretched, so d ln m/d ln V is −0.01."]}, "run_times": {"this_property": ["r²SCAN+U relaxation in a fixed cell, 9 runs (52 atoms, 60 k-points, spin-polarised): from 63 s (4 steps) to 2.8 min (5 steps) on 16 vCPUs (AMD EPYC), summing to 21 min.", "r²SCAN+U single point with band energies, 3 runs (52 atoms, 60 k-points, bands at 64 k-points, spin-polarised): 70 s to 1.8 min each on 16 vCPUs (AMD EPYC), summing to 4.8 min.", "Together these used 6.8 vCPU-hours."]}}